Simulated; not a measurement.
{"formula": "CsCdAlCl6", "space_group": "P312", "property": "effective masses", "method": {"name": "r²SCAN+rVV10 without spin–orbit coupling or phonons, as the bare bands' conductivity masses, averaged over each edge's carriers at 300 K", "program": "The DFT code and BoltzTraP2 26.3.1", "known_error": "We have no test on bands as narrow as its holes', whose masses depend strongly on the functional, and whose real carriers often hop as small polarons, while in our tests the electrons' masses of 12 semiconductors were 8% off HSE06's."}, "notes": ["A carrier's mass is the harmonic mean over directions.", "The distance to the next band is the least at one k-point, among the states within 0.1 eV of the edge.", "Coordinates of k are in the reciprocal axes of the conventional cell.", "The remaining notes are on the crystal's structure and ground state.", "The gap of a halide in r²SCAN+rVV10 is typically 25 to 35% too narrow, by our tests."], "structure": {"cell": {"a": 6.459, "c": 7.688}, "sites": [["Cs", "1a", 0, 0, 0], ["Cd", "1d", "1/3", "2/3", 0.5], ["Al", "1f", "2/3", "1/3", 0.5], ["Cl", "6l", 0.3817, 0.0331, 0.6788]], "relaxed_in": "r²SCAN+rVV10", "starting_structure": "a calculated one from the Alexandria database"}, "values": {"electron_mass_mₑ": 0.57, "electron_masses_by_direction_mₑ": {"in the ab plane": 0.53, "along c": 0.64}, "electron_density_of_states_mass_mₑ": 0.55, "effective_density_of_conduction_states_at_300_K_per_cm3": 1e+19, "conduction_bottom_at": "Γ", "distance_to_the_next_conduction_band_eV": 0.86, "hole_mass_mₑ": 8.1, "hole_masses_by_direction_mₑ": {"in the ab plane": 5.8, "along c": 35}, "hole_density_of_states_mass_mₑ": 23, "effective_density_of_valence_states_at_300_K_per_cm3": 2.8e+21, "valence_top_at": "near k = (0.14, 0.14, 0.02)", "distance_to_the_next_valence_band_eV": 0.0}, "ground_state": {"method": "r²SCAN+rVV10", "program": "dft", "energy_above_hull_meV_per_atom": 79, "magnetic_order": "none"}, "notes_on_the_results": {"notes": ["The valence band comes within 0.02 eV of its top at Γ too."]}, "run_times": {"this_property": ["r²SCAN+rVV10 single point with band energies, 2 runs (9 atoms, 48 k-points): 9 s (bands at 1 k-point) and 16 s (bands at 33 k-points) on 4 vCPUs (Intel Xeon).", "r²SCAN+rVV10 single point with band energies, 4 runs (9 atoms, 48 k-points): from 10 s (bands at 124 k-points) to 19 s (bands at 320 k-points) on 16 vCPUs (Intel Xeon), summing to 60 s.", "BoltzTraP2, band interpolation and Boltzmann transport (9 atoms, 5 bands, 309 irreducible k-points): 4 s on 4 vCPUs (AMD EPYC).", "Together these used 18 vCPU-minutes."]}}